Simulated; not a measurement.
{"material": "amorphous In₅₀Sn₅₀ oxide", "family": "amorphous oxide semiconductors", "design": {"base": "In", "second": "Sn", "second_percent": 50, "third": null, "third_percent": 0, "fourth": null, "fourth_percent": 0}, "nominal_atomic_percent": {"In": 18.18, "O": 63.64, "Sn": 18.18}, "method": "One cell of this glass, which learned potentials quenched from the melt and DFT then relaxed. One cell's values scatter about the glass's. Springs kept the hot anions from pairing. So fast a quench leaves more disorder than a real glass has, and the composition may really crystallise or unmix. VASP then calculated the cells in r²SCAN+rVV10 at one k-point, without spin. A cell counts as relaxed if no force is over 0.15 eV/Å. A learned potential proposes how the ions follow a strain or a field, and directions in which it slides are pinned. That can leave one cell's modulus a fifth too high. The moduli are Voigt's averages, an upper bound. Neighbours are counted within 1.32 times the cation's usual distance to its three nearest anions, and their means are over the cations. The mean bond length averages each kind of bond's median. The formation energy is from the elements' crystals and molecules, whose runs had their own cutoff and k-meshes, with no correction. The electrons' responses are plain r²SCAN's. ε∞ is from our DFT code, by perturbation theory on a 3×3×3 mesh, with the cells as VASP had relaxed them. The ions' part of κ is VASP's, with Born charges from a finite field at one k-point. The spectrum is VASP's, of independent electrons on a 3×3×3 mesh, with the empty bands raised by HSE06's shift. Tauc's line is fitted where α is 30,000 to 200,000 per cm, and no gap is given where it ends well below the cells' lowest transitions. The index is at 633 nm, from our DFT code's ε∞, with that spectrum's dispersion.", "check_against_measurements": {"summary": "Against measurements on dense films and bulk glasses of oxides and oxynitrides, this method's mean error, and its root-mean-square error in a change, were: density 1% low and 5% (45 cases); Young's modulus 18% low and 21% (29 cases); index 1% high and 3% (34 cases); dielectric constant κ 3% low and 37% (76 cases); Tauc gap 13% low and 23% (31 cases, and 1 with no value). Over amorphous materials of all sorts, they were 1% high and 2% for 50 bond lengths, and 1% high and 13% for 53 coordination numbers. No formation energy or thermal conductivity was compared. Those cases had ε∞ from VASP's finite field at one k-point, so the index and κ with our DFT code's ε∞ haven't been compared with measurements.", "properties": {"density": {"bar": "met", "least_change_taken_as_resolved": "12%"}, "Young's modulus": {"bar": "missed, with an error in a change of 21% (23% among films), against a bar of 11% and 64% for predicting no change", "least_change_taken_as_resolved": "26%"}, "refractive index": {"bar": "missed, with an error in a change of 4.1% among films, against a bar of 3.5% and 19% for predicting no change", "least_change_taken_as_resolved": "7%"}, "dielectric constant κ": {"bar": "missed, with an error in a change of 37% (45% among films), against a bar of 15% and 90% for predicting no change", "least_change_taken_as_resolved": "57%"}, "mean bond length": {"bar": "missed, with an error in a change of 2.7% among films, against a bar of 2% and 22% for predicting no change", "least_change_taken_as_resolved": "4%"}, "mean coordination number": {"bar": "missed, with an error in a change of 13% (15% among films), against a bar of 10% and 69% for predicting no change", "least_change_taken_as_resolved": "17%"}}}, "atoms_in_the_cell": {"In": 18, "O": 63, "Sn": 18}, "density_g_per_cm3": 6.7, "youngs_modulus_gpa": 119.88, "mean_coordination": 5.778, "mean_bond_length_angstrom": 2.11, "formation_energy_ev_per_atom": -1.783, "static_dielectric_constant": 14.943, "refractive_index": 2.141, "bulk_modulus_gpa": 119.903, "shear_modulus_gpa": 44.954, "electronic_dielectric_constant": 4.327, "hse06_gap_between_levels_at_gamma_ev": 2.224, "failures": [], "structure_from_the_learned_potential": {"cubic_cell_side_angstrom": 10.908, "positions_angstrom": {"In": [[1.988, 3.507, 4.499], [10.477, 1.817, 6.871], [8.299, 6.916, 5.105], [9.076, 1.484, 9.802], [3.733, 7.278, 9.613], [2.201, 0.106, 4.681], [8.812, 4.63, 9.89], [3.512, 2.115, 1.987], [2.443, 5.073, 1.52], [5.243, 4.672, 4.405], [0.824, 10.723, 10.009], [5.604, 10.846, 4.108], [8.375, 10.849, 1.619], [8.802, 7.29, 1.061], [7.199, 10.346, 7.016], [7.186, 2.656, 7.179], [0.126, 2.413, 1.844], [5.78, 1.845, 10.11]], "O": [[10.887, 9.002, 9.162], [8.644, 0.89, 7.776], [2.356, 3.297, 8.421], [10.094, 0.657, 0.593], [9.201, 6.561, 7.104], [9.539, 5.713, 2.133], [3.493, 8.975, 2.116], [4.407, 5.379, 8.854], [7.076, 5.866, 3.775], [2.939, 10.842, 9.492], [2.987, 8.604, 8.048], [8.702, 9.192, 6.001], [1.902, 2.906, 0.659], [0.677, 3.436, 6.109], [3.709, 3.787, 5.623], [7.908, 9.06, 0.71], [6.015, 4.488, 6.685], [8.801, 2.74, 5.825], [2.239, 8.16, 10.722], [6.735, 3.298, 3.776], [6.991, 5.576, 9.337], [5.235, 2.265, 8.085], [5.282, 9.773, 6.148], [2.966, 8.808, 5.177], [4.474, 6.573, 3.689], [3.654, 3.978, 2.924], [0.958, 9.706, 3.536], [6.645, 6.731, 1.148], [0.981, 6.568, 8.037], [0.873, 4.365, 2.914], [7.558, 4.27, 0.801], [3.867, 0.735, 3.573], [7.638, 2.923, 9.267], [9.663, 5.25, 4.888], [5.625, 7.867, 8.917], [5.674, 10.633, 8.701], [1.633, 6.82, 2.556], [4.154, 6.234, 0.688], [6.899, 0.845, 2.75], [8.053, 9.092, 8.54], [6.773, 0.989, 5.59], [2.956, 0.71, 6.53], [9.765, 7.848, 3.83], [4.044, 6.638, 6.524], [1.233, 6.07, 5.382], [5.143, 8.925, 0.263], [9.16, 0.023, 3.621], [4.865, 3.451, 0.179], [0.229, 0.368, 5.596], [5.891, 8.814, 3.59], [10.182, 3.295, 10.88], [0.217, 1.529, 8.967], [1.59, 1.81, 3.286], [7.331, 0.444, 10.609], [10.316, 4.122, 8.383], [6.566, 7.342, 6.149], [1.718, 10.566, 0.984], [0.318, 8.615, 6.303], [9.52, 6.593, 10.074], [4.615, 0.891, 0.735], [1.406, 5.405, 10.577], [10.757, 8.186, 0.902], [9.209, 2.778, 2.828]], "Sn": [[5.946, 6.266, 7.722], [2.087, 7.572, 6.533], [10.75, 5.192, 6.71], [4.826, 7.964, 5.174], [5.854, 5.135, 0.058], [4.028, 3.764, 7.583], [9.721, 8.405, 7.659], [6.719, 9.36, 9.989], [3.596, 10.176, 0.388], [0.536, 7.188, 10.068], [8.092, 1.749, 4.191], [0.974, 3.497, 9.755], [0.055, 6.109, 3.586], [8.066, 4.462, 2.733], [3.888, 10.399, 7.693], [5.086, 7.654, 2.053], [10.266, 9.666, 4.733], [1.481, 8.708, 1.929]]}}, "structure_relaxed_by_dft": {"cubic_cell_side_angstrom": 10.89, "positions_angstrom": {"In": [[1.989, 3.516, 4.486], [10.466, 1.81, 6.87], [8.274, 6.919, 5.079], [9.064, 1.485, 9.793], [3.715, 7.259, 9.582], [2.194, 0.115, 4.681], [8.794, 4.626, 9.873], [3.507, 2.109, 1.984], [2.449, 5.072, 1.512], [5.238, 4.672, 4.399], [0.823, 10.709, 10.002], [5.589, 10.83, 4.111], [8.365, 10.843, 1.625], [8.796, 7.29, 1.078], [7.193, 10.328, 7.009], [7.168, 2.656, 7.162], [0.125, 2.399, 1.845], [5.772, 1.843, 10.095]], "O": [[10.883, 8.992, 9.128], [8.646, 0.868, 7.775], [2.329, 3.34, 8.386], [10.088, 0.649, 0.601], [9.16, 6.524, 7.095], [9.532, 5.688, 2.112], [3.494, 8.962, 2.126], [4.399, 5.365, 8.833], [7.056, 5.87, 3.749], [2.939, 10.82, 9.482], [2.981, 8.591, 8.021], [8.673, 9.158, 5.983], [1.902, 2.891, 0.65], [0.666, 3.423, 6.08], [3.709, 3.774, 5.607], [7.897, 9.051, 0.726], [6.023, 4.484, 6.668], [8.797, 2.744, 5.828], [2.238, 8.159, 10.704], [6.726, 3.297, 3.784], [6.982, 5.568, 9.322], [5.215, 2.249, 8.07], [5.276, 9.754, 6.145], [2.955, 8.799, 5.167], [4.459, 6.563, 3.677], [3.666, 3.976, 2.91], [0.95, 9.699, 3.535], [6.645, 6.716, 1.142], [0.972, 6.549, 8.02], [0.871, 4.355, 2.893], [7.524, 4.238, 0.8], [3.858, 0.729, 3.557], [7.62, 2.917, 9.243], [9.635, 5.245, 4.867], [5.614, 7.854, 8.913], [5.67, 10.621, 8.699], [1.633, 6.814, 2.546], [4.146, 6.234, 0.687], [6.885, 0.841, 2.756], [8.042, 9.057, 8.533], [6.761, 0.995, 5.595], [2.979, 0.738, 6.516], [9.742, 7.84, 3.79], [4.023, 6.618, 6.507], [1.233, 6.041, 5.36], [5.153, 8.922, 0.279], [9.162, 0.044, 3.629], [4.841, 3.449, 0.165], [0.241, 0.321, 5.647], [5.898, 8.799, 3.583], [10.154, 3.292, 10.869], [0.232, 1.532, 8.959], [1.576, 1.803, 3.296], [7.327, 0.448, 10.601], [10.292, 4.109, 8.366], [6.545, 7.325, 6.135], [1.72, 10.567, 0.995], [0.294, 8.552, 6.274], [9.5, 6.593, 10.056], [4.618, 0.89, 0.737], [1.4, 5.403, 10.56], [10.743, 8.182, 0.9], [9.194, 2.777, 2.826]], "Sn": [[5.944, 6.256, 7.713], [2.08, 7.548, 6.513], [10.722, 5.171, 6.687], [4.812, 7.952, 5.164], [5.837, 5.129, 0.056], [4.02, 3.751, 7.563], [9.697, 8.362, 7.648], [6.717, 9.349, 9.981], [3.597, 10.16, 0.397], [0.534, 7.185, 10.054], [8.08, 1.755, 4.192], [0.971, 3.492, 9.747], [0.054, 6.097, 3.566], [8.047, 4.456, 2.722], [3.882, 10.39, 7.683], [5.09, 7.645, 2.048], [10.244, 9.645, 4.728], [1.484, 8.706, 1.933]]}}, "run_times": ["melt and quench on the learned potential PET-MAD-S 1.6 (99 atoms): 2,568 s on 16 vCPUs (Intel Xeon).", "r²SCAN response to a field in our DFT code, 4 runs (99 atoms): 30 to 33 s each on one H100."]}